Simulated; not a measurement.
{"formula": "Mg5Au", "space_group": "P-62m", "property": "optical response and colour of a metal", "method": {"name": "r²SCAN", "program": "dft", "known_error": "In our tests on 21 metals, its reflectance near 633 nm missed the measured one by 4 percentage points in the median, but by 19 to 28 in copper, TiN and AuAl₂, and in an earlier test by 38 in VN."}, "notes": ["The spectrum is that of independent particles, without local fields or spin–orbit coupling. The free electrons' damping isn't calculated, but taken as 0.1 eV. The transitions between bands are smeared by 0.1 eV, and their lifetimes, which would smooth peaks and dips, are left out.", "A reflectance is a flat surface's at normal incidence, and the colour is that of its mirror reflection in daylight. They and ε are means over polarisations. The film is free-standing and has that mean ε, and the sunlight is AM1.5G. The sphere is far smaller than the wavelength, and a value for a range is a mean over photon energy.", "The lowest plasmon is taken as the first energy at which ε₁ rises through zero with an ε₂ under 2, or under 5 if that zero is sharp. The strongest peak of energy loss can lie far higher. Over 8 eV ε₁ often grazes zero, so the plasmon can be many eV wide, and another zero could have counted. Its energy hasn't been tested against measurement."], "values": {"unscreened_plasma_energy_of_free_electrons_eV": 5.78, "least_unscreened_plasma_energy_over_polarisations_eV": 5.38, "polarisation_of_plasmon_and_onset": "along c", "lowest_plasmon_eV": 11.47, "interband_onset_eV": null, "reflectance_percent": {"450 nm": 84, "550 nm": 83, "633 nm": 82, "650 nm": 82}, "permittivity_at_633_nm": {"ε1": -33, "ε2": 25}, "interband_ε2": {"0.5 eV": 64, "0.75 eV": 26, "1 eV": 41, "1.25 eV": 66, "1.5 eV": 70, "2 eV": 23, "3 eV": 5.1, "5 eV": 1.5}, "plasmonic_quality_−ε1/ε2_at_633_nm": 1.3, "colour_CIELAB": {"L*": 93, "a*": 0, "b*": -1, "C*": 1}, "sunlight_absorbed_by_an_opaque_piece_percent": 21, "daylight_through_a_10_nm_film_percent": 16, "width_of_hyperbolic_range_eV": 0.0, "absorption_of_a_small_sphere_in_water_um2_per_um3": {"400 to 700 nm": 6.8, "700 to 1350 nm": 2.2}, "mean_interband_ε2_from_800_to_2500_nm": 50}, "structure": {"cell": {"a": 5.314, "c": 4.87}, "sites": [["Mg", "2c", "1/3", "2/3", 0], ["Mg", "3g", 0.3164, 0, 0.5], ["Au", "1a", 0, 0, 0]], "relaxed_in": "r²SCAN", "starting_structure": "a calculated one from the Open Quantum Materials Database"}, "ground_state": {"method": "r²SCAN", "program": "dft", "energy_above_hull_meV_per_atom": 67, "magnetic_order": "none"}, "notes_on_the_results": {"notes": ["The free electrons' plasma energy is 5.78 eV (5.4 across c and 6.5 along c). The plasmon is given for light polarised along c, where the crystal conducts best. That polarisation's ε₁ first rises through zero at 0.99 eV, but with an ε₂ of 31 that is too damped to count as a plasmon. The lowest zero that is sharp, or has little loss, is the plasmon at 11.47 eV.", "Up to 8 eV, the mean ε₂ of the transitions between bands has a local peak of 73 at 1.4 eV. For light polarised along c, the ε₂ of the transitions between bands is already over 1 at 0.3 eV, the lowest energy that is looked at, so no onset is given. A clear window, in which it stays under 1 just above the plasmon, is looked for only where the plasmon lies under 5 eV.", "At 633 nm, depending on the polarisation, it reflects 84% across c and 80% along c, a contrast of 4 points.", "The absorption of a small sphere of it in water has no strong, clear peak between 0.5 and 5 eV, but rises to 359 μm² per μm³ by 5 eV. The sphere's plasmon needs ε₁ near −3.5 and a small ε₂.", "From 0.91 eV to 0.98 eV, ε₁ is negative for one polarisation and positive for another. But to count as hyperbolic it has to be larger in size than ε₂ in both, and no such range is 0.05 eV wide. Within that stretch it comes nearest at 0.95 eV, where ε is 7.5 + 43i across c and −5.5 + 27i along c."]}, "run_times": {"this_property": ["r²SCAN single point with independent-particle optics (6 atoms, 576 k-points, 70 bands, k·p interpolation between the k-points): 45 s on 4 vCPUs (AMD EPYC)."]}}